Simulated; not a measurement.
{"formula": "Li2MnSnCl6", "space_group": "R3", "property": "orbital make-up of the electronic states", "method": {"name": "r²SCAN+U (U = 1.7 eV on Mn), with Löwdin's projections of the states", "program": "our DFT code", "known_error": "In our tests on eleven compounds of Cr to Ni, VASP's U, which acts on other orbitals than our DFT code's, gave the d states 1 to 9 points more of the valence edge, in one made the lowest empty state another band's, and moved the d states' centre up by up to 0.4 eV and the anion's p down by up to 0.6 in the five where those were compared, while another choice of orbitals often changes a share by 10 to 60% of itself."}, "notes": ["Our DFT code projects the states on free atoms' orbitals, made orthogonal by Löwdin's method, and our own script averages over energy, so counts and shares are approximate.", "A shell's centre is the mean energy of the middle 80% of its filled states, over all its element's atoms, and its marks are the means around their 10% and 90% points. Its count includes its share of the bonds, so a formally empty shell has one too.", "Energies are from the valence-band top, and states are counted down to −12 eV, or −17 for Sn 5s, Sn 5p and Cl 3p. A shell may have gaps between its marks, so its centre is a mean and needn't be a level. Weight in a distant band can pull a mark far out, and the centre too.", "The U lowers the filled states of the shell that it acts on and raises the empty ones, so these figures depend on its size.", "The shares of the highest filled and the lowest empty state are means over any states that are degenerate with them. Those within 0.3 eV can differ, since a flatter band nearby can outweigh that state.", "The rest of the states lies in shells that aren't named, such as most elements' outer s, or in no orbital, as between the atoms. Most metals' empty p shells aren't projected on, so their neighbours' counts and shares take in part of that weight.", "These states are calculated without spin–orbit coupling, which would split Sn 5p.", "The remaining notes are on the crystal's structure and ground state.", "In our tests on five chlorides and bromides, the gap in r²SCAN with a U was up to 1.5 eV too narrow.", "r²SCAN+U can choose the wrong magnetic order, or give one to a crystal that really has none."], "structure": {"cell": {"a": 6.596, "c": 18.017}, "sites": [["Li", "3a", 0, 0, 0], ["Li", "3a", 0, 0, 0.4956], ["Mn", "3a", 0, 0, 0.6922], ["Sn", "3a", 0, 0, 0.199], ["Cl", "9b", 0.0058, 0.341, 0.7604], ["Cl", "9b", 0.0166, 0.6238, 0.2662]], "relaxed_in": "r²SCAN+U (U = 1.7 eV on Mn)", "starting_structure": "a calculated one from the Alexandria database"}, "values": {"filled_shells": {"Mn 3d": {"electrons_per_atom": 5.2, "centre_eV": -3.3, "lower_mark_eV": -4.4, "upper_mark_eV": -1.3}, "Sn 5s": {"electrons_per_atom": 1.9, "centre_eV": -4.53, "lower_mark_eV": -7.0, "upper_mark_eV": -0.2}, "Sn 5p": {"electrons_per_atom": 1.3, "centre_eV": null, "lower_mark_eV": null, "upper_mark_eV": -2.3}, "Cl 3p": {"electrons_per_atom": 5.6, "centre_eV": -2.71, "lower_mark_eV": -4.3, "upper_mark_eV": -1.4}}, "shares_within_0.3_eV_of_the_valence_band_top_percent": {"Cl 3p": 64, "Sn 5s": 28, "Mn 3d": 6, "the rest": 2}, "shares_within_0.3_eV_of_the_conduction_band_bottom_percent": {"Sn 5p": 46, "Mn 3d": 33, "Cl 3p": 8, "the rest": 12}, "shares_of_the_highest_filled_state_percent": {"Cl 3p": 65, "Sn 5s": 26, "Mn 3d": 7, "the rest": 1}, "shares_of_the_lowest_empty_state_percent": {"Sn 5p": 68, "Cl 3p": 12, "Mn 3d": 1, "the rest": 20}}, "ground_state": {"method": "r²SCAN+U", "program": "our DFT code", "energy_above_hull_meV_per_atom": 40, "magnetic_order": "antiferromagnetic"}, "notes_on_the_results": {"notes": ["Part of Sn 5p lies far down, among the s bands, which pull its lower mark down to −14.9 eV, and can pull its centre too, which comes out at −5.12 eV, so neither is given as a value."]}, "run_times": {"this_property": ["Our DFT code, r²SCAN+U single point with density of states (20 atoms, 60 k-points, 450-point k-mesh for the density of states, spin-polarised): 4.6 min on 16 vCPUs (Intel Xeon)."]}}